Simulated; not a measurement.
{"formula": "MnCo", "space_group": "Pm-3m", "property": "surface energy and work function", "of": {"face": "(1 1 1)", "termination": "half a plane of Co, with Mn at 0.82 Å beneath it as cut"}, "method": {"name": "r²SCAN on a slab", "program": "dft", "known_error": "In our r²SCAN tests on four faces of Fe and Ni, work functions were 0.25 to 1.0 eV too low, and Fe's mean surface energy matched measurement; other magnets' are untested."}, "notes": ["The slab was started in the crystal's magnetic order, and no other was tried at the face.", "The surface stress is rough: in our test on one face of a metal, it went from 0.8 to 1.9 N/m with the mesh and the thickness.", "The moments are sizes, for each element's outermost atoms, however deep those lie. Each is within a sphere whose radius is about 0.4 of its atom's shortest bond, so a change in that bond at the face changes the value by that alone.", "The cut leaves half of one plane on each side, and a face that ends in a whole plane can have very different values.", "The cut breaks 42.9 Mn–Co (2.46 Å), 21.5 Co–Co (2.84 Å) and 21.5 Mn–Mn (2.84 Å) bonds per nm², for the two new faces together.", "The slab is bare and stoichiometric. A learned potential (PET-OMat) chose its cut and starting positions, from which r²SCAN relaxed it. A reconstruction may have been missed, and no other thickness was tried.", "The remaining notes are on the crystal's structure and ground state.", "r²SCAN puts the magnetic metals Cr, Fe and Co too low in energy beside many of their compounds, so one that has been made can seem unstable, most of all where that element is among its competing phases.", "r²SCAN can give a metal moments that are too large, or that the real one lacks, and can choose the wrong order.", "r²SCAN's large moments on Mn made several metals' volumes over 5% too large in our tests."], "structure": {"cell": {"a": 2.841}, "sites": [["Mn", "1a", 0, 0, 0], ["Co", "1b", 0.5, 0.5, 0.5]], "relaxed_in": "r²SCAN", "starting_structure": "a calculated one from the Materials Project", "slab": {"atoms": 28, "thickness_A": 11.5, "surface_cell": {"a": 4.02, "b": 6.96, "gamma": 90.0}}}, "values": {"surface_energy_J_per_m2": 2.66, "work_function_eV": 3.94, "tensile_surface_stress_averaged_over_directions_N_per_m": -0.3, "outer_atoms_move_out_from_slab_middle_A": {"Co": -0.08}, "moment_within_spheres_of_topmost_atoms_μB": {"Co": 1.78, "Mn": 3.63}, "their_moment_within_spheres_in_the_crystal_μB": {"Co": 1.15, "Mn": 3.02}}, "ground_state": {"method": "r²SCAN", "program": "dft", "energy_above_hull_meV_per_atom": 71, "magnetic_order": "ferromagnetic"}, "notes_on_the_results": {"notes": ["Another cut of this face gives 2.72 J/m², as the mean of its two sides."]}, "run_times": {"this_property": ["The learned potential PET-OMat, first guess at the structure, which DFT may not use (2 atoms): 6 s on 4 vCPUs (AMD EPYC).", "The learned potential PET-OMat, screening and relaxations of candidate slabs, 3 runs (at most 96 atoms): from 19 s (1 face) to 37 s (7 faces) on 16 vCPUs (AMD EPYC), summing to 76 s.", "r²SCAN relaxation in a fixed cell (14 atoms, 117 k-points, spin-polarised, cell with vacuum, 6 steps): 84 s on 4 vCPUs (AMD EPYC 9R45).", "r²SCAN single point, 3 runs (spin-polarised): from 20 s (2 atoms, 9,200 k-points) to 2.2 min (14 atoms, 280 k-points, cell with vacuum) on 4 vCPUs (Intel Xeon), summing to 3.5 min.", "r²SCAN relaxation in a fixed cell, 3 runs (spin-polarised, cell with vacuum): from 17 s (10 atoms, 169 k-points, 5 steps) to 73 s (28 atoms, 54 k-points, 5 steps) on 16 vCPUs (AMD EPYC), summing to 2.0 min.", "r²SCAN single point, 3 runs (spin-polarised, cell with vacuum): from 27 s (14 atoms, 196 k-points) to 94 s (28 atoms, 112 k-points) on 16 vCPUs (AMD EPYC), summing to 2.5 min.", "r²SCAN single point, 2 runs (spin-polarised): 49 s (2 atoms, 7,840 k-points) and 2.0 min (4 atoms, 4,480 k-points) on 4 vCPUs (AMD EPYC).", "Together these used 2.1 vCPU-hours.", "These runs were for 4 cuts of its faces together."]}}